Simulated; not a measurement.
{"formula": "Ca2Au12Zn5", "space_group": "R-3m", "property": "plasma frequency and Fermi velocity", "method": {"name": "r²SCAN", "program": "The DFT code and BoltzTraP2 26.3.1", "known_error": "In our tests on 28 metals, its plasma frequencies missed the measured ones by 13% in the median and were mostly too high, most of all in the magnets Fe and FeSn, at 1.7 and 2.6 times the measured."}, "notes": ["BoltzTraP2 interpolated the bands from 3560 irreducible k-points. The sums over the Fermi surface are at 300 K, without spin–orbit coupling. The plasma frequency is Drude's, unscreened. All electrons are taken to have one mean free path λ, which isn't calculated. Correlations that make electrons heavier are left out."], "values": {"plasma_frequency_eV": 5.16, "rms_fermi_velocity_1e5_m_per_s": 7.87, "resistivity_times_mean_free_path_1e-16_ohm_m2": 15.4, "lowest_plasma_frequency_eV": 4.91, "highest_plasma_frequency_eV": 5.65, "resistivity_times_mean_free_path_along_best_axis_1e-16_ohm_m2": 13.7, "resistivity_times_mean_free_path_along_worst_axis_1e-16_ohm_m2": 16.5}, "structure": {"cell": {"a": 9.329, "c": 13.951}, "sites": [["Ca", "6c", 0, 0, 0.3488], ["Au", "18f", 0.3061, 0, 0], ["Au", "18h", 0.1556, 0.8444, 0.1805], ["Zn", "6c", 0, 0, 0.0963], ["Zn", "9d", 0.5, 0, 0.5]], "relaxed_in": "r²SCAN", "starting_structure": "a calculated one from the Alexandria database"}, "ground_state": {"method": "r²SCAN", "program": "dft", "energy_above_hull_meV_per_atom": 57, "magnetic_order": "none"}, "notes_on_the_results": {"notes": ["The plasma frequency is 4.91 eV in the ab plane and 5.65 along c, with a root mean square of 5.16. On their own k-mesh, these sums have 0.30 states per eV and atom at the Fermi level.", "The resistivity times λ is 16.5 × 10⁻¹⁶ Ω m² in the ab plane and 13.7 along c, with a harmonic mean of 15.4."]}, "run_times": {"this_property": ["r²SCAN single point with band energies, 17 runs (19 atoms, 175 k-points): from 8 s (bands at 31 k-points) to 3.3 min (bands at 593 k-points) on 16 vCPUs, summing to 34 min.", "BoltzTraP2, band interpolation and Boltzmann transport, 5 runs (19 atoms, 8 bands): from 4 s (31 irreducible k-points) to 13 s (1,243 irreducible k-points) on 4 vCPUs (Intel Xeon), summing to 40 s.", "BoltzTraP2, band interpolation and Boltzmann transport (19 atoms, 8 bands, 3,560 irreducible k-points): 45 s on 32 vCPUs (AMD EPYC).", "Together these used 9.4 vCPU-hours."]}}